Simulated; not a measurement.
{"formula": "Rb3Na(BO3)2", "space_group": "P-3m1", "property": "band gap", "method": {"name": "HSE06, without phonons or spin–orbit coupling", "program": "dft", "known_error": "We have no test on such magnets, and in our tests on 44 magnetic insulators of 3d metals HSE06 missed the measured gap by 0.7 eV on average."}, "notes": ["Whether the gap is direct is judged in the zone of the magnetic cell, which is twice as large as the crystal's primitive cell and folds its bands.", "The remaining notes are on the crystal's structure and ground state.", "r²SCAN can choose the wrong magnetic order, or give one to a crystal that really has none."], "values": {"band_gap_eV": 1.86, "gap_type": "indirect", "least_direct_gap_eV": 1.96, "sizes_of_the_largest_moments_within_atomic_spheres_μB": {"O": 0.23}}, "structure": {"cell": {"a": 5.871, "c": 6.963}, "sites": [["Rb", "1a", 0, 0, 0], ["Rb", "2d", "1/3", "2/3", 0.288], ["Na", "1b", 0, 0, 0.5], ["B", "2d", "1/3", "2/3", 0.7156], ["O", "6i", 0.1995, 0.8005, 0.712]], "relaxed_in": "r²SCAN", "starting_structure": "a calculated one from the Alexandria database"}, "ground_state": {"method": "r²SCAN", "program": "dft", "energy_above_hull_meV_per_atom": 74, "band_gap_eV": 1.03, "magnetic_order": "antiferromagnetic"}, "run_times": {"this_property": ["HSE06 single point with band energies (24 atoms, 18 k-points, bands at 7 k-points, spin-polarised): 71 s on 16 vCPUs (Intel Xeon)."]}}